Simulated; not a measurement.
{"formula": "Rh2TaGe", "space_group": "Cmcm", "property": "Bader charges", "method": {"name": "r²SCAN, with Bader's analysis of the density", "program": "our DFT code", "known_error": "In our tests on over 100 crystals, our DFT code's and VASP's mean charges of an element differed by 0.01 e in the median, and by about 0.3 e at most, in perchlorates, where our DFT code's match a calculation with all the electrons."}, "notes": ["A Bader charge is not an oxidation state: in a salt it's usually smaller, and in an alloy it also counts how the atoms share the space.", "Our own script averages the atoms' charges, and gives any maximum of the density on a bond between two like atoms of a non-metal or metalloid to those atoms.", "Electrons between the atoms, as in an electride, count as an atom's unless the density has a maximum there.", "The values leave out spin–orbit coupling."], "structure": {"cell": {"a": 3.402, "b": 10.249, "c": 6.97}, "sites": [["Rh", "8f", 0, 0.1268, 0.0501], ["Ta", "4c", 0, 0.4673, 0.25], ["Ge", "4c", 0, 0.7453, 0.25]], "relaxed_in": "r²SCAN", "starting_structure": "a calculated one from the Alexandria database"}, "values": {"mean_charges_e": {"Rh": -0.78, "Ta": 1.55, "Ge": 0.02}, "mean_basin_volumes_Å3": {"Rh": 16.8, "Ta": 13.5, "Ge": 13.6}}, "ground_state": {"method": "r²SCAN", "program": "our DFT code", "energy_above_hull_meV_per_atom": 69, "magnetic_order": "none"}, "run_times": {"this_property": ["Our DFT code, r²SCAN single point with Bader charges (8 atoms, 750 k-points): 74 s on 4 vCPUs (Intel Xeon)."]}}